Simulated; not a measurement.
{"formula": "Sc2Mg2Co", "space_group": "I4/mmm", "property": "magnetic moments under pressure", "method": {"name": "r²SCAN, from cells of slightly less and more volume with the shape and atoms relaxed, at 0 K", "program": "dft", "known_error": "In our tests of r²SCAN on three strongly magnetic metals, the net moment's fall with pressure was within 12% of the measured one in two of them, but three times too small in YFe₂, and in 29 crystals whose d ln m/d ln V was 1 or more, another meta-GGA found no magnetic order in half, and typically differed by a factor of two in the rest."}, "notes": ["The remaining notes are on the crystal's structure and ground state.", "r²SCAN can give a metal moments that are too large, or that the real one lacks, and can choose the wrong order."], "caution": "The crystal's structure or ground state is in some doubt; see the notes after the results.", "values": {"log_moment_slope_with_log_volume": 0.7, "hydrostatic_bulk_modulus_GPa": 58.6}, "structure": {"cell": {"a": 3.233, "c": 19.312}, "sites": [["Sc", "4e", 0, 0, 0.4226], ["Mg", "4e", 0, 0, 0.1965], ["Co", "2a", 0, 0, 0]], "relaxed_in": "r²SCAN", "starting_structure": "a calculated one from the Alexandria database"}, "ground_state": {"method": "r²SCAN", "program": "dft", "energy_above_hull_meV_per_atom": 0, "magnetic_order": "antiferromagnetic"}, "notes_on_the_results": {"notes": ["With 2% less and more volume (steps of 0.02 in ln V), and the shape and atoms relaxed, in the same magnetic order, the pressure changes by +1.22 and −1.13 GPa, which is a bulk modulus of 58.6 GPa. Each 1% of volume changes a by 0.26% and c by 0.47%.", "The integral of the spin density's size, which is 0.44 μB per atom, changes by −1.40% when squeezed and by +1.38% when stretched, so d ln m/d ln V is 0.70.", "The remaining notes are on the crystal's structure and ground state.", "Against the structure on which the magnetic orders were first compared, the lowest one's relaxation strains the crystal by up to 2.6%."]}, "run_times": {"this_property": ["r²SCAN relaxation in a fixed cell, 5 runs (10 atoms, 484 k-points, spin-polarised): from 10 s (1 step) to 22 s (4 steps) on 16 vCPUs (AMD EPYC), summing to 80 s."]}}